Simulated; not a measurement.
{"formula": "Zn4MnS5", "space_group": "Cm", "property": "band gap", "method": {"name": "HSE06, without phonons or spin–orbit coupling", "program": "dft", "known_error": "In our tests on eight chalcogenides of divalent manganese, HSE06 missed the measured gap by 0.3 eV on average, and was about 1 eV too narrow in the one oxide."}, "notes": ["Whether the gap is direct is judged in the zone of the magnetic cell, which is twice as large as the crystal's primitive cell and folds its bands.", "Excitations within a partly filled d shell can absorb light far below this gap.", "The remaining notes are on the crystal's structure and ground state.", "r²SCAN can choose the wrong magnetic order, or give one to a crystal that really has none."], "values": {"band_gap_eV": 3.36, "gap_type": "direct", "least_direct_gap_eV": 3.36}, "structure": {"cell": {"a": 12.731, "b": 3.821, "c": 9.411, "beta": 119.36}, "sites": [["Zn", "2a", 0, 0, 0], ["Zn", "2a", 0.1998, 0, 0.7963], ["Zn", "2a", 0.403, 0, 0.606], ["Zn", "2a", 0.6042, 0, 0.4028], ["Mn", "2a", 0.8016, 0, 0.2006], ["S", "2a", 0.0068, 0, 0.2525], ["S", "2a", 0.1969, 0, 0.0427], ["S", "2a", 0.4002, 0, 0.8524], ["S", "2a", 0.6003, 0, 0.6488], ["S", "2a", 0.804, 0, 0.4582]], "relaxed_in": "r²SCAN", "starting_structure": "a guess, made by putting other elements into another crystal's structure, and relaxing or resizing it with learned potentials"}, "ground_state": {"method": "r²SCAN", "program": "dft", "energy_above_hull_meV_per_atom": 9, "band_gap_eV": 2.58, "magnetic_order": "antiferromagnetic"}, "run_times": {"this_property": ["HSE06 single point with band energies (20 atoms, 24 k-points, bands at 5 k-points, spin-polarised): 1.8 min on 16 vCPUs (AMD EPYC)."]}}